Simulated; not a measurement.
{"formula": "Sn3Bi", "space_group": "Fm-3m", "property": "optical response and colour of a metal", "method": {"name": "r²SCAN+rVV10", "program": "dft", "known_error": "In our tests on 21 metals, its reflectance near 633 nm missed the measured one by 4 percentage points in the median, but by 19 to 28 in copper, TiN and AuAl₂, and in an earlier test by 38 in VN."}, "notes": ["The spectrum is that of independent particles, without local fields or spin–orbit coupling. The free electrons' damping isn't calculated, but taken as 0.1 eV. The transitions between bands are smeared by 0.1 eV, and their lifetimes, which would smooth peaks and dips, are left out.", "A reflectance is a flat surface's at normal incidence, and the colour is that of its mirror reflection in daylight. They and ε are means over polarisations. The film is free-standing and has that mean ε, and the sunlight is AM1.5G. The sphere is far smaller than the wavelength, and a value for a range is a mean over photon energy. The dip is the lowest clear local minimum from 390 to 750 nm, and its place is only rough.", "The lowest plasmon is taken as the first energy at which ε₁ rises through zero with an ε₂ under 2, or under 5 if that zero is sharp. The strongest peak of energy loss can lie far higher. Over 8 eV ε₁ often grazes zero, so the plasmon can be many eV wide, and another zero could have counted. Its energy hasn't been tested against measurement."], "values": {"unscreened_plasma_energy_of_free_electrons_eV": 10.65, "lowest_plasmon_eV": 13.78, "interband_onset_eV": null, "reflectance_percent": {"450 nm": 87, "550 nm": 81, "633 nm": 81, "650 nm": 82}, "permittivity_at_633_nm": {"ε1": -30, "ε2": 24}, "dip_in_reflectance": {"wavelength_nm": 600, "reflectance_percent": 81}, "interband_ε2": {"0.5 eV": 84, "0.75 eV": 45, "1 eV": 36, "1.25 eV": 32, "1.5 eV": 23, "2 eV": 23, "3 eV": 7.5, "5 eV": 2.8}, "plasmonic_quality_−ε1/ε2_at_633_nm": 1.3, "colour_CIELAB": {"L*": 92, "a*": 1, "b*": -3, "C*": 4}, "sunlight_absorbed_by_an_opaque_piece_percent": 13, "daylight_through_a_10_nm_film_percent": 11, "absorption_of_a_small_sphere_in_water_um2_per_um3": {"400 to 700 nm": 4.9, "700 to 1350 nm": 1.1}, "mean_interband_ε2_from_800_to_2500_nm": 41}, "structure": {"cell": {"a": 7.624}, "sites": [["Sn", "4a", 0, 0, 0], ["Sn", "8c", 0.25, 0.25, 0.25], ["Bi", "4b", 0.5, 0.5, 0.5]], "relaxed_in": "r²SCAN+rVV10", "starting_structure": "a calculated one from the Alexandria database"}, "ground_state": {"method": "r²SCAN+rVV10", "program": "dft", "energy_above_hull_meV_per_atom": 197, "magnetic_order": "none"}, "notes_on_the_results": {"notes": ["With the transitions between bands, the lowest plasmon lies at 13.78 eV, where the mean ε₁ rises through zero and ε₂, with the free electrons' part, is 0.25.", "Up to 8 eV, the mean ε₂ of the transitions between bands has a local peak of 3.2 at 5.2 eV. It is already over 1 at 0.3 eV, the lowest energy that is looked at, so no onset is given. A clear window, in which it stays under 1 just above the plasmon, is looked for only where the plasmon lies under 5 eV.", "The absorption of a small sphere of it in water has no strong, clear peak between 0.5 and 5 eV, but rises to 114 μm² per μm³ by 5 eV. The sphere's plasmon needs ε₁ near −3.5 and a small ε₂."]}, "run_times": {"this_property": ["r²SCAN+rVV10 single point with independent-particle optics (4 atoms, 8×8×8 k-mesh, 64 bands, k·p interpolation between the k-points): 31 s on 4 vCPUs (Intel Xeon)."]}}